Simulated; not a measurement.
{"formula": "MoPt3", "space_group": "P4/mmm", "property": "Bader charges", "method": {"name": "r²SCAN, with Bader's analysis of the density", "program": "our DFT code", "known_error": "In our tests on over 100 crystals, our DFT code's and VASP's mean charges of an element differed by 0.01 e in the median, and by about 0.3 e at most, in perchlorates, where our DFT code's match a calculation with all the electrons."}, "notes": ["Sites are numbered by element in the order of the structure's list, and are given only where an element's atoms differ by 0.05 e or more.", "A Bader charge is not an oxidation state: in a salt it's usually smaller, and in an alloy it also counts how the atoms share the space.", "Our own script averages the atoms' charges, and gives any maximum of the density on a bond between two like atoms of a non-metal or metalloid to those atoms.", "Electrons between the atoms, as in an electride, count as an atom's unless the density has a maximum there.", "The values leave out spin–orbit coupling."], "structure": {"cell": {"a": 2.751, "c": 8.04}, "sites": [["Mo", "1a", 0, 0, 0], ["Pt", "1b", 0, 0, 0.5], ["Pt", "2h", 0.5, 0.5, 0.2395]], "relaxed_in": "r²SCAN", "starting_structure": "a calculated one from the Alexandria database"}, "values": {"mean_charges_e": {"Mo": 0.98, "Pt": -0.33}, "charges_of_unlike_sites_e": {"Pt1": -0.13, "Pt2": -0.43}, "mean_basin_volumes_Å3": {"Mo": 12.4, "Pt": 16.1}}, "ground_state": {"method": "r²SCAN", "program": "our DFT code", "energy_above_hull_meV_per_atom": 44, "magnetic_order": "none"}, "notes_on_the_results": {"notes": ["The remaining notes are on the crystal's structure and ground state.", "Another structure of this formula, one built by analogy with a form of MoNi₃, in space group Pmmn, lies 26 meV per atom below the crystal."]}, "run_times": {"this_property": ["Our DFT code, r²SCAN single point with Bader charges (4 atoms, 3,468 k-points): 26 s on 4 vCPUs (Intel Xeon)."]}}